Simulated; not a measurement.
{"formula": "RbCeIn2I6", "space_group": "R3", "property": "relaxed structure and formation energy", "method": {"name": "r²SCAN+U (U = 1 eV on Ce)", "program": "dft", "known_error": "On oxides and halides of Ce and uranium in our tests, it missed measured formation enthalpies by 0.04 eV per atom on average."}, "notes": ["A learned potential took the relaxation's first steps, and DFT finished it. No distortion of lower symmetry was looked for, except any that an order of spins or orbitals brings, so the crystal may be unstable against one.", "The values with spin–orbit coupling rest on a further run, with no atom moved and the spins started along c. All the others leave it out.", "The hull is built from a list of measured and predicted phases of these elements, in the same method. Most of those were relaxed by a learned potential and then loosely by DFT, which in a few left the potential's cell as it was.", "The energies of the metals with a U, and of O₂, F₂ and Cl₂, each have a shift that is fitted to measured formation enthalpies.", "A label such as In1 counts that element's sites, in the structure's order.", "Our list of phases has no other structure of this formula, so none was compared.", "The electrons with a U may settle in several states, and this is the lowest that a search found in this cell. The moment on Ce is the spin alone, without the orbital moment, which opposes the spin and is usually larger.", "The formation energy isn't corrected for spin–orbit coupling.", "In our tests on UO₂, CeO₂ and CeF₃, the gap in r²SCAN+U was about 1 to 3 eV too narrow (against the measured gaps in Chen and Kaltsoyannis, J. Phys. Chem. C 126, 11426, 2022; Lukens et al., Chemical Science, 2023; and Itoh et al., Journal of Luminescence, 2009).", "r²SCAN+U can choose the wrong magnetic order, or give one to a crystal that really has none."], "caution": "Some of these results are doubtful; see the notes after them.", "structure": {"cell": {"a": 8.736, "c": 22.638}, "sites": [["Rb", "3a", 0, 0, 0], ["Ce", "3a", 0, 0, 0.4862], ["In", "3a", 0, 0, 0.2904], ["In", "3a", 0, 0, 0.8032], ["I", "9b", 0.0137, 0.38, 0.227], ["I", "9b", 0.0255, 0.7319, 0.3968]], "relaxed_in": "r²SCAN+U (U = 1 eV on Ce)", "before_relaxation": {"source": "a calculated one from the Alexandria database", "space_group": "R3", "cell": {"a": 8.746, "c": 23.118}, "sites": [["Rb", "3a", 0, 0, 0], ["Ce", "3a", 0, 0, 0.4879], ["In", "3a", 0, 0, 0.2942], ["In", "3a", 0, 0, 0.8052], ["I", "9b", 0.0157, 0.3751, 0.2267], ["I", "9b", 0.0233, 0.7311, 0.4006]]}}, "values": {"formation_energy_eV_per_atom": -1.232, "energy_above_hull_meV_per_atom": 39, "band_gap_eV": 1.56, "gap_is_direct": false, "least_direct_gap_eV": 1.59, "density_g_per_cm3": 4.05, "volume_Å3_per_atom": 49.87, "magnetic_order": "ferromagnetic", "kind_of_order_is_decided_in_this_method": false, "net_moment_μB_per_formula_unit": 1.0, "band_gap_with_spin_orbit_eV": 1.51, "dimensions_of_bonding": 3, "is_polar": true, "nearest_neighbours_Å": {"Ce–I": 3.15, "In–I": 3.44, "Rb–I": 3.62}, "neighbours": {"Rb": "6 I (3 at 3.62 and 3 at 3.73 Å) [RbI₆ octahedron, angles 83 to 105°]", "Ce": "6 I (3 at 3.15 and 3 at 3.19 Å) [CeI₆ octahedron, angles 84 to 97°]", "In1": "6 I (3 at 3.44 and 3 at 3.56 Å) [InI₆ octahedron, angles 76 to 105°]", "In2": "6 I (3 at 3.44 and 3 at 3.51 Å) [InI₆ octahedron, angles 76 to 99°]", "I1": "1 Ce at 3.15 Å, 2 In at 3.51 and 3.56 Å and 1 Rb at 3.73 Å", "I2": "1 Ce at 3.19 Å, 2 In at 3.44 Å and 1 Rb at 3.62 Å"}, "lowest_mixture_of_other_formulas": [{"formula": "CeIn2I5", "space_group": "Pnma", "share_of_atoms": 0.4, "formation_energy_eV_per_atom": -1.142, "structure_is_from": "Alexandria"}, {"formula": "Rb2CeI5", "space_group": "Pnma", "share_of_atoms": 0.4, "formation_energy_eV_per_atom": -1.766, "structure_is_from": "the Materials Project"}, {"formula": "InI", "space_group": "Cmcm", "share_of_atoms": 0.2, "formation_energy_eV_per_atom": -0.543, "structure_is_from": "the Materials Project"}], "energy_above_that_mixture_meV_per_atom": 39}, "notes_on_the_results": {"notes": ["Through its 6 I, Ce shares a face with 1 In, edges with 3 In, and corners with 3 In. Through its 6 I, In1 shares a face with 1 Ce, and corners with 3 Ce and 6 In (In–I–In 120 to 140°). Through its 6 I, In2 shares edges with 3 Ce, and corners with 6 In (In–I–In 120 to 140°). That count leaves out Rb.", "The formation energy is relative to bcc Rb, Ce's fitted energy, tetragonal In and solid I₂.", "The magnetic order is undecided, since the lowest states are too close to rank with confidence. The spins lie 8.7 Å or more apart and hardly couple, so they would be paramagnetic at all but the lowest temperatures.", "Occupations of the f shells' natural orbitals, out of 1 for each spin, with U = 1 eV on Ce: Ce, majority 1.00, 0.04 × 2, 0.03, 0.01 × 3 and minority 0.02 × 3, 0.01 × 3, 0.00.", "The band gap runs from the top of the valence bands at Γ in the minority spin to the bottom of the conduction bands at the zone-boundary point k = (0.5, 0, 0.5) in the other. The least direct gap within one spin lies at Γ. Here k is in the reciprocal axes of the conventional cell."]}, "run_times": {"relaxation_and_ground_state": ["The learned potential PET-MAD, first guess at the structure, which DFT may not use (10 atoms): 10 s on 4 vCPUs (Intel Xeon).", "r²SCAN+U single point, 7 runs (10 atoms): from 41 s (25 k-points, light settings) to 2.4 min (25 k-points, spin-polarised) on 4 vCPUs (Intel Xeon), summing to 11 min.", "r²SCAN+U single point, 3 runs (20 atoms, 16 k-points, spin-polarised, light settings): 2.6 to 4.8 min each on 16 vCPUs (Intel Xeon), summing to 12 min.", "r²SCAN+U single point (20 atoms, 48 k-points, spin-polarised): 19 min on 32 vCPUs (Intel Xeon).", "r²SCAN+U search for the lowest filling of the orbitals, 2 runs (10 atoms, 9 k-points, spin-polarised, light settings): 38 s to 2.1 min each on 4 vCPUs (Intel Xeon).", "r²SCAN+U relaxation, 4 runs (spin-polarised): from 3.3 min (10 atoms, 25 k-points, 9 steps) to 48 min (20 atoms, 64 k-points, 2 steps) on 16 vCPUs (Intel Xeon), summing to 62 min.", "r²SCAN+U relaxation (20 atoms, 48 k-points, spin-polarised, 2 steps): 11 min on 32 vCPUs (AMD EPYC).", "r²SCAN+U single point with band energies, 2 runs (10 atoms, 128 k-points, spin-polarised): 2.4 min (bands at 40 k-points) and 3.5 min (bands at 44 k-points) on 16 vCPUs (Intel Xeon).", "r²SCAN+U single point with band energies (10 atoms, 16 k-points, bands at 12 k-points, spin-polarised): 4.3 min on 4 vCPUs (Intel Xeon).", "r²SCAN+U+SOC single point with band energies (10 atoms, 16 k-points, bands at 12 k-points): 1.9 min on 16 vCPUs (Intel Xeon).", "Together these used 39 vCPU-hours."]}}